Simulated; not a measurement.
{"formula": "Ca3SbBO3", "space_group": "P6_3/mmc", "property": "point defect", "of": {"defect": "Sb on B's site"}, "method": {"name": "r²SCAN supercell at one k-point, searched from several starting structures in PBEsol, corrected for its size, and set against HSE06's band edges", "program": "VASP 6.6.1, with our DFT code for the band edges and the permittivity, and pydefect 0.10.1 for the correction"}, "notes": ["Charges from +2 to −2 were calculated, in a supercell of 64 atoms whose images lie 10.3 Å apart. There, at one mean-value k-point, away from Γ, VASP relaxed 14 defect structures with PBEsol, and then, with r²SCAN, the best at each charge that the defect held. A relaxation stops, often at its first step in the second functional, once it is predicted to gain under 4 meV more in the first or 8 meV in the second, and that gain is counted. One that runs out of steps may have up to 50 meV left. The size correction (after Kumagai and Oba) uses a static permittivity of 10.0 to 13.8 by axis.", "The band edges are HSE06's, by our DFT code, 2.9 eV apart. Aligned by the mean electrostatic potential, HSE06's valence-band top lies 0.21 eV below r²SCAN's, and its conduction-band bottom 0.16 eV above r²SCAN's, whose gap is 2.53 eV with the supercell's settings. These values leave out spin–orbit coupling, which narrows the ground state's gap by 0.16 eV. Unless it is said below, a deep level stays put while those edges move, so its depth changes by that edge's shift.", "Only the nearest neighbours are listed, so longer bonds may be left out.", "The remaining notes are on the crystal's structure and ground state.", "The gap in r²SCAN is typically 20 to 30% too narrow, by our tests.", "With spin–orbit coupling a gap in r²SCAN is usually too narrow, so it needn't be nearer the real one than the gap without."], "caution": "Some of these results are doubtful; see the notes after them.", "structure": {"cell": {"a": 5.132, "c": 12.781}, "sites": [["Ca", "2b", 0, 0, 0.25], ["Ca", "4f", "1/3", "2/3", 0.6135], ["Sb", "2a", 0, 0, 0], ["B", "2c", "1/3", "2/3", 0.25], ["O", "6h", 0.4879, 0.9758, 0.25]], "relaxed_in": "r²SCAN", "starting_structure": "a calculated one, made by putting other elements into a structure from the Materials Project or the Crystallography Open Database and relaxing it with the learned potential PET-OMat"}, "values": {"stable_charges": null, "transition_levels": null, "formation_energy_with_fermi_level_at_valence_band_top_eV": null, "formation_energy_with_fermi_level_in_mid_gap_eV": null}, "ground_state": {"method": "r²SCAN", "program": "our DFT code", "energy_above_hull_meV_per_atom": 0, "magnetic_order": "none"}, "notes_on_the_results": {"notes": ["The defect's levels aren't settled, since at a charge of −2 the whole cell rearranged. Started from the same rearrangement, the perfect supercell gains nothing that matters in PBEsol, so the rearrangement is the defect's own, and reaches too far for this cell.", "The study goes on without counting those runs of the defect, so none of the numbers below is settled. As the Fermi level rises through the gap, the defect's charge goes from +1 to 0, then −1, then −2. (+1/0) lies 0.17 eV above the valence-band top and 2.72 eV below the conduction-band bottom. (0/−1) lies 2.58 eV above the valence-band top and 0.32 eV below the conduction-band bottom. (−1/−2) lies 2.79 eV above the valence-band top and 0.10 eV below the conduction-band bottom.", "At a charge of +1, with one unpaired electron and 77% of the atoms' spin on four Sb, it has 3 O at 1.94 Å, where B had 3 O at 1.37 Å, and lies 1.3 Å off the site. At a charge of 0, it has 3 O at 1.95 Å, where B had 3 O at 1.37 Å, and lies 1.3 Å off the site. At a charge of −1, with one unpaired electron and 42% of the atoms' spin on one Sb and one O, it has 3 O at 1.98 to 2.03 Å, where B had 3 O at 1.37 Å, and lies 1.4 Å off the site. At a charge of −2, it has 3 O at 2.02 to 2.36 Å, where B had 3 O at 1.37 Å, and lies 1.5 Å off the site.", "Formation energy, not settled: 3.28 eV with the Fermi level in mid-gap (3.11 eV at the valence-band top and 2.87 eV at the conduction-band bottom), under the conditions of growth that favour the defect most, with chemical potentials, counted from the elements at 0 K, of 0.00 eV for Sb and −1.50 eV for B, in equilibrium with elemental Sb and solid CaO from the Materials Project. Under the conditions that favour it least, it costs 2.40 eV more.", "At a charge of −1 the defect can capture a hole from the valence-band top, which frees 2.58 eV. Its luminescence isn't settled, since its levels aren't, so these numbers are only for information. The atoms then move, by 4.0 amu^½ Å in mass-weighted distance, and give 0.61 eV to phonons, so the emission peaks at 1.97 eV. Of that relaxation, 0.18 eV is the correction for the cell's size, mostly for the ions' polarisation beyond it. The motion and its forces are only those within the cell. By the forces that set off that motion, the phonons' mean energy is 47 meV, and so the Huang–Rhys factor is 13. That makes the band 0.40 eV wide at half its height in the cold, and 0.47 eV at 300 K. The two states' parabolas cross 1.6 eV up, which is the classical barrier to capture without light. Any error in HSE06's gap passes into these energies.", "At a charge of −2 at least one starting structure didn't settle, or rearranged the whole cell, and is left out. That near the conduction-band bottom, and at so high a charge, (−1/−2) may not lie in the gap at all, given the error of the correction for the cell's size.", "These further numbers aren't settled. Another state at a charge of −2 isn't counted, since the whole cell rearranged. If it is counted, then by r²SCAN's own states, at +2, +1, 0, −1 and −2, (0/−2) lies 0.46 eV below the conduction-band bottom."], "on_the_method": {"known_error": "This sort of defect wasn't checked systematically, but donors' levels deeper than 0.1 eV were 0.4 eV from measured ones on average, and anion vacancies' 0.6 eV; formation energies were 0.5 eV off for Schottky and Frenkel pairs, nearly all in halides, and a like calculation of neutral oxygen vacancies was 0.8 eV off."}}, "run_times": {"this_property": ["Our DFT code, r²SCAN single point (16 atoms, 50 k-points): 10 s on 4 vCPUs (Intel Xeon).", "Our DFT code, HSE06 single point with band energies (16 atoms, 50 k-points, bands at 1 k-point): 49 s on 16 vCPUs (Intel Xeon).", "Our DFT code, r²SCAN single point with band energies (16 atoms, 108 k-points, bands at 4 k-points): 16 s on 4 vCPUs (Intel Xeon).", "Our DFT code, r²SCAN DFPT Γ-point phonons, permittivity and Born charges with their ground state (16 atoms, 81 k-points, further k-points of its own for the field's response): 46 s on 16 vCPUs (AMD EPYC).", "pydefect, finite-size charge corrections, 17 runs: 2 to 3 s each on 4 vCPUs (Intel Xeon), summing to 39 s.", "Its runs, timed or not, include those on the perfect crystal, and any on an element, but not those behind its hull of competing phases."]}}